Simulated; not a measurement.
{"formula": "CuN4H12I4", "space_group": "C2/m", "property": "magnetic ordering temperature, exchange couplings and magnons", "method": {"name": "r²SCAN+U+rVV10 (U = 3 eV on Cu) fit to collinear orders' energies, with a classical Monte Carlo", "program": "The DFT code and UppASD 6.0.2", "known_error": "Our tests had too few crystals with such spins to give its error."}, "notes": ["These values belong to the calculated collinear order, which may well not be the real one, and another order would have others.", "The couplings are from the energies of collinear orders, with the relaxed crystal held. 10 runs were made, in cells of up to 42 atoms. The k-meshes have 16 to 18 points.", "Without a U, this fit gave KCuF₃ five times its measured temperature, so with spins on Cu its temperatures may be far too high.", "The Curie–Weiss temperature is much rougher than an ordering temperature, and can have the wrong sign where couplings compete.", "A coupling's neighbours are the number of such pairs that an atom of its first site has, on average.", "With the same couplings, quantum spins S would have mean-field and Curie–Weiss temperatures (S + 1)/S times as large as these classical ones.", "With a U the couplings and magnons may still be too strong. Classical spins order too low, which can hide that in the temperature.", "The values leave out spin–orbit coupling.", "The remaining notes are on the crystal's structure and ground state.", "In our tests on ten oxides and oxychlorides of divalent Cu, the gap in r²SCAN with a U missed measured ones by 0.4 eV on average, and was from 1.0 too narrow to 0.4 too wide.", "With spin–orbit coupling a gap in r²SCAN+U+rVV10 is usually too narrow, so it needn't be nearer the real one than the gap without.", "r²SCAN+U+rVV10 can choose the wrong magnetic order, or give one to a crystal that really has none."], "caution": "The crystal's structure or ground state is in some doubt; see the notes after the results.", "structure": {"cell": {"a": 11.803, "b": 8.786, "c": 6.516, "beta": 111.76}, "sites": [["Cu", "2a", 0, 0, 0], ["N", "8j", 0.0931, 0.166, 0.2122], ["H", "8j", 0.036, 0.2514, 0.2192], ["H", "8j", 0.1357, 0.1288, 0.3708], ["H", "8j", 0.1586, 0.2151, 0.1668], ["I", "4i", 0.1987, 0, 0.7822], ["I", "4i", 0.4076, 0, 0.2828]], "relaxed_in": "r²SCAN+U+rVV10 (U = 3 eV on Cu)", "starting_structure": "a calculated one from the Materials Project"}, "values": {"curie_temperature_K": 0.65, "mean_field_temperature_K": 0.94, "curie_weiss_temperature_K": 0.94, "model_keeps_the_order": true, "magnon_bandwidth_meV": 0.97, "spin_wave_stiffness_meV_Å2": 3.5, "exchange_stiffness_pJ_per_m": 0.0, "mean_spins_with_what_they_induce_μB": {"Cu": 1.0}, "chief_couplings": [{"pair": "Cu–Cu", "distance_Å": 7.36, "neighbours": 4, "J_meV": 0.05}, {"pair": "Cu–Cu", "distance_Å": 8.25, "neighbours": 4, "J_meV": 0.01}]}, "ground_state": {"method": "r²SCAN+U+rVV10", "program": "dft", "energy_above_hull_meV_per_atom": 65, "magnetic_order": "ferromagnetic", "kind_of_order_is_decided_in_this_method": false}, "notes_on_the_results": {"notes": ["They are fitted to E = −Σ J e·e over pairs of unit vectors, so a positive J favours parallel spins. There are 4 couplings, out to 8.8 Å, which take in those of longer bonds. Of the couplings, 2 are too small to tell from none, and taken as none. The fit misses the energies by 0.01 meV per spin, where those energies span 0.25 meV per spin.", "All of one atom's couplings add up to: Cu +0.24 meV.", "In the model this order is stable against every small turn, so no spiral, canting or other order lies lower.", "The magnons are from linear spin-wave theory without anisotropy. Their stiffness is the geometric mean of three principal values that run from 1.1 to 7.8 meV Å².", "The remaining notes are on the crystal's structure and ground state.", "The magnetic order is undecided, since the lowest states are too close to rank with confidence.", "The gap depends on the order: in r²SCAN+U+rVV10 and on the same k-points, another state, with opposed spins and no net moment, has a gap that is 0.07 eV wider."]}, "run_times": {"this_property": ["r²SCAN+U+rVV10 single point, 10 runs (42 atoms, spin-polarised): from 12 s to 18 s (both of those: 18 k-points) on 16 vCPUs (AMD EPYC), summing to 2.5 min.", "UppASD, classical Heisenberg Monte Carlo temperature scan with the model's ground state and spin waves (1 spin and 4 couplings per cell, supercells of some thousands of spins): 20 s on 16 vCPUs (AMD EPYC).", "Together these used 46 vCPU-minutes."]}}